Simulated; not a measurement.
{"formula": "CaFeP", "space_group": "P4/nmm", "property": "optical response and colour of a metal", "method": {"name": "r²SCAN+rVV10", "program": "dft", "known_error": "In our tests on 21 metals, its reflectance near 633 nm missed the measured one by 4 percentage points in the median, but by 19 to 28 in copper, TiN and AuAl₂, and in an earlier test by 38 in VN."}, "notes": ["The spectrum is that of independent particles, without local fields or spin–orbit coupling. The free electrons' damping isn't calculated, but taken as 0.1 eV. The transitions between bands are smeared by 0.1 eV, and their lifetimes, which would smooth peaks and dips, are left out.", "A reflectance is a flat surface's at normal incidence, and the colour is that of its mirror reflection in daylight. They and ε are means over polarisations. The film is free-standing and has that mean ε, and the sunlight is AM1.5G. The sphere is far smaller than the wavelength, and a value for a range is a mean over photon energy.", "These are the figures of the magnetic order that is given, and can change much with that order. The plasma energy and colour can be far off if the moments are false.", "The remaining notes are on the crystal's structure and ground state.", "r²SCAN puts the magnetic metals Cr, Fe and Co too low in energy beside many of their compounds, so one that has been made can seem unstable, most of all where that element is among its competing phases.", "In square sheets of Fe in tetrahedra, r²SCAN gives moments that are too large, and often a gap. Real crystals with such sheets are mostly metals, with smaller moments or, as in FeSe and LiFeAs, no magnetic order.", "r²SCAN+rVV10 can give a metal moments that are too large, or that the real one lacks, and can choose the wrong order."], "caution": "Some of these results are doubtful; see the notes after them.", "values": {"unscreened_plasma_energy_of_free_electrons_eV": null, "polarisation_of_plasmon_and_onset": "none, as they are those of the mean ε", "lowest_plasmon_eV": null, "interband_onset_eV": null, "reflectance_percent": {"450 nm": 37, "550 nm": 44, "633 nm": 43, "650 nm": 43}, "permittivity_at_633_nm": {"ε1": 8.8, "ε2": 15}, "interband_ε2": {"0.5 eV": 12, "0.75 eV": 8.6, "1 eV": 8.4, "1.25 eV": 12, "1.5 eV": 14, "2 eV": 15, "3 eV": 7.9, "5 eV": 8.7}, "colour_CIELAB": {"L*": 72, "a*": -3, "b*": 7, "C*": 8}, "sunlight_absorbed_by_an_opaque_piece_percent": 59, "daylight_through_a_10_nm_film_percent": 31, "width_of_hyperbolic_range_eV": 0.0, "absorption_of_a_small_sphere_in_water_um2_per_um3": {"400 to 700 nm": 17, "700 to 1350 nm": 4.0}, "mean_interband_ε2_from_800_to_2500_nm": 10}, "structure": {"origin_choice": 2, "cell": {"a": 3.858, "c": 7.102}, "sites": [["Ca", "2c", 0.25, 0.25, 0.3353], ["Fe", "2a", 0.75, 0.25, 0], ["P", "2c", 0.25, 0.25, 0.784]], "relaxed_in": "r²SCAN+rVV10", "starting_structure": "a calculated one from the Alexandria database"}, "ground_state": {"method": "r²SCAN+rVV10", "program": "dft", "energy_above_hull_meV_per_atom": 94, "magnetic_order": "ferromagnetic", "kind_of_order_is_decided_in_this_method": false}, "notes_on_the_results": {"notes": ["In this method it is a semimetal, whose few free carriers depend on how the Fermi level is smeared. Their plasma energy comes out about 1.3 eV (1.5 across c and 0.4 along c), which is too rough to count as a value, and the plasmon gets none either.", "Up to 8 eV, the mean ε₂ of the transitions between bands has local peaks of 16 at 2.1 eV and 9.6 at 4.4 eV. It is already over 1 at 0.3 eV, the lowest energy that is looked at, so no onset is given.", "At 633 nm, depending on the polarisation, it reflects 42% across c and 46% along c, a contrast of 4 points.", "Between 0.5 and 5 eV, a small sphere of it in water absorbs with its most prominent peak at 3.16 eV, where its cross-section for each volume is 27 μm² per μm³ and ε is 0.15 + 7.2i for the polarisation that absorbs most. By 5 eV that cross-section has risen further, to 48. The sphere's plasmon needs ε₁ near −3.5 and a small ε₂.", "From 7.22 eV to 7.73 eV, ε₁ is negative for one polarisation and positive for another, and that is the widest of several such stretches. But to count as hyperbolic it has to be larger in size than ε₂ in both, and no such range is 0.05 eV wide. Within that stretch it comes nearest at 7.41 eV, where ε is 1.8 + 6.3i across c and −2.1 + 7.5i along c.", "The remaining notes are on the crystal's structure and ground state.", "The crystal's relaxation moved far from the starting structure.", "The crystal's strongest bonds, judged by their lengths, formed layers before its relaxation, and now form a three-dimensional network.", "The magnetic order is undecided, since the lowest states are too close to rank with confidence."]}, "run_times": {"this_property": ["r²SCAN+rVV10 single point with independent-particle optics (6 atoms, 810 k-points, 405-point k-mesh for the optics, 86 bands, k·p interpolation between the k-points, spin-polarised): 82 s on 4 vCPUs (AMD EPYC)."]}}